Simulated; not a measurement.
{"formula": "AgBSe2", "space_group": "I-42d", "property": "relaxed structure and formation energy", "method": {"name": "r²SCAN", "program": "dft", "known_error": "On compounds other than oxides and halides in our tests, it missed measured formation enthalpies by 0.06 eV per atom and volumes by 1.6% on average. Its competing phases and elements may have used any of our builds. Put on one zero, their energies agreed within 0.13 meV per atom in nine of ten, but about one magnetic run in fifty ended in another state."}, "notes": ["A learned potential took the relaxation's first steps, and DFT finished it. No distortion of lower symmetry was looked for, except any that an order of spins or orbitals brings, so the crystal may be unstable against one.", "The hull is built from a list of measured and predicted phases of these elements, in the same method. Most of those were relaxed by a learned potential and then loosely by DFT, which in a few left the potential's cell as it was.", "In our tests the cohesive energies of 22 transition metals missed by 0.4 eV per atom on average, and a compound carries its elements' errors in proportion.", "The formation energy is relative to fcc Ag, α-rhombohedral B and trigonal Se.", "Our list of phases has no other structure of this formula, so none was compared.", "r²SCAN puts Cu's and Ag's filled d levels too high, so such a compound's gap is typically 0.6 to 1.1 eV too narrow, and can close."], "structure": {"cell": {"a": 5.79, "c": 9.119}, "sites": [["Ag", "4a", 0, 0, 0], ["B", "4b", 0, 0, 0.5], ["Se", "8d", 0.3302, 0.25, 0.125]], "relaxed_in": "r²SCAN", "before_relaxation": {"source": "a calculated one from the Alexandria database", "space_group": "I-42d", "cell": {"a": 5.804, "c": 9.286}, "sites": [["Ag", "4a", 0, 0, 0], ["B", "4b", 0, 0, 0.5], ["Se", "8d", 0.3302, 0.25, 0.125]]}}, "values": {"formation_energy_eV_per_atom": -0.129, "energy_above_hull_meV_per_atom": 54, "cohesive_energy_eV_per_atom": 3.66, "band_gap_eV": 2.14, "gap_is_direct": true, "least_direct_gap_eV": 2.14, "density_g_per_cm3": 6.01, "volume_Å3_per_atom": 19.11, "magnetic_order": "none", "dimensions_of_bonding": 3, "is_polar": false, "nearest_neighbours_Å": {"B–Se": 2.09, "Ag–Se": 2.66}, "neighbours": {"Ag": "4 Se at 2.66 Å [AgSe₄, with angles of 101 and 129°]", "B": "4 Se at 2.09 Å", "Se": "2 B at 2.09 Å (124° apart) and 2 Ag at 2.66 Å"}, "shortest_distances_of_other_pairs_Å": {"Ag–Ag": 3.68}, "lowest_mixture_of_other_formulas": [{"formula": "Ag8BSe6", "space_group": "Pmn2_1", "share_of_atoms": 0.469, "formation_energy_eV_per_atom": -0.145, "structure_is_by_analogy": true}, {"formula": "BSe2", "space_group": "P2_1/c", "share_of_atoms": 0.281, "formation_energy_eV_per_atom": -0.194, "structure_is_from": "the Materials Project"}, {"formula": "BSe", "space_group": "C2/m", "share_of_atoms": 0.25, "formation_energy_eV_per_atom": -0.238, "structure_is_from": "our own calculations"}], "energy_above_that_mixture_meV_per_atom": 54}, "notes_on_the_results": {"notes": ["Through its 4 Se, Ag shares corners with 4 Ag (Ag–Se–Ag 88°) and 8 B. Through its 4 Se, B shares corners with 8 Ag and 4 B (B–Se–B 124°).", "The relaxed crystal is itself among the listed phases, one built by analogy with a form of CuBSe₂.", "No moments survive from a start with parallel spins.", "The band gap is direct, at Γ."]}, "run_times": {"relaxation_and_ground_state": ["The learned potential PET-MAD, first guess at the structure, which DFT may not use (8 atoms): 12 s on 4 vCPUs (Intel Xeon).", "r²SCAN single point, 2 runs (8 atoms): 8 s (75 k-points, spin-polarised) and 12 s (245 k-points) on 4 vCPUs (AMD EPYC).", "r²SCAN relaxation (8 atoms, 75 k-points, 4 steps): 9 s on 4 vCPUs (AMD EPYC).", "r²SCAN single point with band energies, 3 runs (8 atoms, 75 k-points): from 4 s (bands at 10 k-points) to 8 s (bands at 11 k-points) on 4 vCPUs (AMD EPYC), summing to 20 s.", "Together these used 4.1 vCPU-minutes."]}}